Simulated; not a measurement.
{"material": "amorphous La₀.₈Y₀.₂O₁.₀₉N₀.₂₇ on monolayer MoSe₂", "family": "amorphous insulators on monolayer channels", "design": {"channel": "MoSe2", "host": "La", "guest": "Y", "share": 0.2, "nitrogen": 0.2}, "what": "one periodic stack of amorphous La₀.₈Y₀.₂O₁.₀₉N₀.₂₇ and monolayer MoSe₂, with two interfaces", "formula": "La36Mo12Y9H8N13O52Se24", "method": "A stack is periodic, with one perfect trigonal prismatic sheet of 12 formula units between the two faces of a film of the insulator. The film was melted and quenched alone by the learned potential PET-MAD, with every mass set to 25 u, and four hydrogens on each face, which extra anions balance (two H₂O in an oxide). Restraints kept it within 21 Å, the anions apart, and each hydrogen on an anion near its face. That potential, with D3's dispersion, laid the sheet on the film and set the stack's height. Then r²SCAN+rVV10 relaxed its atoms for up to about eight steps at Γ, and r²SCAN at one other k-point lined up the sheet and the film's middle by the potentials at their atoms. The insulator's edges are medians over 6 cells of the glass alone, which PET-MAD quenched and r²SCAN relaxed. They are from PBE0 with 1/ε∞ of exact exchange, in one snapshot of PET-MAD's zero-point and 300 K vibrations. The sheet is cut from the 2H crystal, as r²SCAN+rVV10 relaxes that. Its edges are the free sheet's in HSE06, each moved as spin–orbit coupling moves r²SCAN's. The code is our DFT code, but for the crystal, the spin–orbit shifts and the glass's ε∞, which are VASP's.", "check_against_measurements": {"summary": "This method failed its check, against 20 barriers for holes by photoemission on MoS₂ and WS₂ of one or more layers. A change of insulator was 1.31 eV off (root mean square), where 0.5 was allowed and predicting no change gives 1.28. The values were 1.0 eV off, and the worst, one each of TiO₂ and ZnO, 2.5 eV. Three changes of channel on silica were 0.95 eV off, against 0.57. Six conduction edges by internal photoemission were from 0.4 eV too low to 1.4 eV too high. These figures are from before hydrogen was tethered to the anions in the melt. The channel's gap, which the barrier for electrons subtracts, is unchecked, as are the density, the permittivity and the bonds.", "properties": {}}, "caveats": ["The barriers rest on the dipoles of the film's faces, which the potential and the assumed amount of hydrogen set, and the standard errors leave that out. The potential feels no long-range field, and nothing keeps a film unpolarised. So a stack's barriers are for the film's middle, between faces whose own can differ by 2 eV. An insulator that is grown on a sheet may meet it quite differently, and its screening of the sheet's gap isn't included.", "A stack has a gap if r²SCAN gives it over 0.3 eV at its one k-point. The others are averaged in, and the mean is unsound if they are the majority.", "By our own rule, a cell is partly crystallised if its cations' strongest Bragg peak is over half a perfect crystal's. Glassy ones have 0.15 to 0.4 of it, and some lie between.", "The hybrid's gaps of these glasses can miss those of real films by about 2 eV either way. Silica's is 9.9 eV against a measured 8.9 (Afanas'ev and Stesmans, 2000).", "The quick quench leaves defects in some films, such as molecules of water, or silicon with under four anions."], "this_stack": {"electron_barrier_ev": null, "hole_barrier_ev": null, "r2scan_gap_at_one_k_point_ev": 0.09}, "mean_of_all_stacks": {"electron_barrier_ev": null, "hole_barrier_ev": null, "percent_with_a_gap": 6.25}, "partly_crystallised": false, "strongest_bragg_peak_of_the_cations": 0.395, "closest_pair_across_without_hydrogen": {"atoms": "Se–O", "angstrom": 2.95}, "hydrogens_on_no_anion": 0, "oxygens_with_two_or_more_hydrogens": 0, "quench_ps": 15.3, "structure_from_learned_potential": {"lattice_angstrom": [[11.46, 0.0, 0.0], [-5.73, 9.924, 0.0], [0.0, 0.0, 26.677]], "sites_fractional": [["Mo", 0.1825, 0.644, 0.0727], ["Se", 0.8496, 0.3105, 0.0101], ["Se", 0.8457, 0.3074, 0.1337], ["Mo", 0.3464, 0.9748, 0.0707], ["Se", 0.0168, 0.6422, 0.0092], ["Se", 0.0155, 0.645, 0.1337], ["Mo", 0.1838, 0.1422, 0.0715], ["Se", 0.8484, 0.808, 0.0081], ["Se", 0.8495, 0.8107, 0.1321], ["Mo", 0.3499, 0.4757, 0.0729], ["Se", 0.0158, 0.1415, 0.0108], ["Se", 0.0148, 0.1393, 0.1327], ["Mo", 0.5149, 0.8093, 0.0711], ["Se", 0.1832, 0.4759, 0.0129], ["Se", 0.1823, 0.4761, 0.135], ["Mo", 0.5145, 0.3106, 0.0707], ["Se", 0.182, 0.9763, 0.0084], ["Se", 0.1815, 0.9755, 0.1333], ["Mo", 0.6818, 0.6444, 0.0707], ["Se", 0.3482, 0.3106, 0.0093], ["Se", 0.3488, 0.3081, 0.1341], ["Mo", 0.847, 0.9742, 0.0702], ["Se", 0.513, 0.6413, 0.0092], ["Se", 0.5168, 0.6446, 0.134], ["Mo", 0.6816, 0.1415, 0.0708], ["Se", 0.3471, 0.8077, 0.0093], ["Se", 0.3503, 0.8121, 0.1337], ["Mo", 0.8499, 0.4774, 0.0718], ["Se", 0.5148, 0.1429, 0.0087], ["Se", 0.5136, 0.1432, 0.1312], ["Mo", 0.0162, 0.8102, 0.0707], ["Se", 0.6835, 0.477, 0.009], ["Se", 0.682, 0.4788, 0.1323], ["Mo", 0.0147, 0.3083, 0.0731], ["Se", 0.6804, 0.9754, 0.0083], ["Se", 0.6836, 0.9755, 0.132], ["O", 0.4235, 0.4111, 0.3117], ["La", 0.8982, 0.369, 0.3646], ["N", 0.9006, 0.4851, 0.4382], ["La", 0.4956, 0.5316, 0.7166], ["O", 0.6801, 0.014, 0.6166], ["O", 0.8612, 0.2714, 0.8924], ["N", 0.9529, 0.4286, 0.2719], ["O", 0.0303, 0.4574, 0.6399], ["O", 0.4427, 0.1048, 0.6376], ["La", 0.5596, 0.3456, 0.6369], ["O", 0.1297, 0.8118, 0.4129], ["O", 0.1394, 0.9273, 0.6311], ["O", 0.551, 0.8104, 0.7049], ["O", 0.6733, 0.4602, 0.7206], ["Y", 0.0284, 0.0269, 0.5896], ["O", 0.3618, 0.9392, 0.7294], ["O", 0.7047, 0.7184, 0.3629], ["O", 0.4458, 0.949, 0.5256], ["La", 0.8577, 0.9288, 0.2978], ["O", 0.1656, 0.2615, 0.4602], ["La", 0.5204, 0.2626, 0.3194], ["O", 0.6103, 0.0411, 0.7817], ["La", 0.7161, 0.3604, 0.4915], ["La", 0.3783, 0.019, 0.4431], ["La", 0.3663, 0.9149, 0.8173], ["O", 0.5863, 0.7695, 0.5379], ["La", 0.2854, 0.5322, 0.8191], ["N", 0.9579, 0.1648, 0.2607], ["La", 0.0919, 0.2403, 0.7328], ["La", 0.1391, 0.4176, 0.2701], ["O", 0.1602, 0.8748, 0.8456], ["La", 0.0505, 0.6363, 0.8534], ["La", 0.3095, 0.3571, 0.3897], ["O", 0.8794, 0.5734, 0.5485], ["La", 0.5855, 0.0494, 0.6924], ["O", 0.9222, 0.0737, 0.5318], ["O", 0.6961, 0.1877, 0.3283], ["Y", 0.3108, 0.9901, 0.5749], ["O", 0.8268, 0.7195, 0.4694], ["O", 0.9772, 0.7641, 0.3027], ["La", 0.6043, 0.6909, 0.4428], ["N", 0.3461, 0.1608, 0.385], ["La", 0.7219, 0.5516, 0.8038], ["N", 0.1636, 0.536, 0.8963], ["Y", 0.6609, 0.0346, 0.3887], ["N", 0.2316, 0.6938, 0.7948], ["O", 0.8873, 0.2325, 0.7237], ["O", 0.6152, 0.1431, 0.4513], ["La", 0.6492, 0.8428, 0.7889], ["La", 0.256, 0.4475, 0.6301], ["O", 0.3719, 0.0444, 0.2866], ["O", 0.0174, 0.6781, 0.6949], ["O", 0.8325, 0.2729, 0.5341], ["Y", 0.9303, 0.8161, 0.6962], ["O", 0.361, 0.2997, 0.6867], ["Y", 0.3429, 0.3289, 0.5161], ["O", 0.1382, 0.4302, 0.3551], ["O", 0.1731, 0.7863, 0.5409], ["O", 0.5901, 0.0279, 0.227], ["O", 0.2347, 0.1111, 0.5427], ["La", 0.682, 0.0212, 0.5205], ["La", 0.821, 0.2056, 0.8128], ["La", 0.5239, 0.6415, 0.3071], ["O", 0.7142, 0.9287, 0.4452], ["O", 0.0721, 0.2039, 0.6363], ["O", 0.29, 0.6834, 0.6167], ["O", 0.7223, 0.2814, 0.657], ["O", 0.762, 0.4802, 0.3329], ["La", 0.876, 0.4417, 0.7135], ["O", 0.3392, 0.6871, 0.2933], ["La", 0.9628, 0.0414, 0.4452], ["O", 0.8377, 0.0101, 0.8269], ["O", 0.0923, 0.3014, 0.8218], ["N", 0.0674, 0.0154, 0.7387], ["La", 0.0485, 0.6585, 0.6085], ["O", 0.6624, 0.3265, 0.2388], ["La", 0.872, 0.6754, 0.3807], ["O", 0.9945, 0.9806, 0.3654], ["La", 0.3453, 0.7061, 0.5331], ["O", 0.558, 0.3789, 0.5497], ["N", 0.2661, 0.4937, 0.723], ["O", 0.7208, 0.7074, 0.2491], ["La", 0.8811, 0.2351, 0.6171], ["O", 0.4222, 0.6139, 0.389], ["O", 0.8974, 0.1961, 0.419], ["La", 0.2692, 0.0677, 0.6987], ["O", 0.8629, 0.6923, 0.8733], ["Y", 0.6251, 0.7981, 0.6286], ["La", 0.0506, 0.3037, 0.9097], ["O", 0.1842, 0.6046, 0.4695], ["La", 0.7186, 0.6446, 0.5567], ["O", 0.4747, 0.4505, 0.4563], ["O", 0.2482, 0.4459, 0.5423], ["O", 0.6546, 0.9164, 0.3159], ["O", 0.4776, 0.7974, 0.8561], ["Y", 0.0256, 0.6809, 0.4797], ["La", 0.2574, 0.6716, 0.382], ["N", 0.4262, 0.9117, 0.3793], ["La", 0.188, 0.9617, 0.3394], ["N", 0.8095, 0.761, 0.7681], ["Y", 0.7832, 0.2092, 0.2528], ["N", 0.5245, 0.5643, 0.6287], ["La", 0.9885, 0.9279, 0.8197], ["O", 0.8761, 0.4624, 0.801], ["La", 0.8563, 0.5645, 0.2559], ["La", 0.0419, 0.3652, 0.4842], ["Y", 0.4607, 0.9121, 0.2921], ["N", 0.8356, 0.8191, 0.6193], ["La", 0.2562, 0.7004, 0.7088], ["N", 0.5187, 0.5731, 0.8096], ["H", 0.993, 0.1458, 0.2278], ["H", 0.5375, 0.0524, 0.2057], ["H", 0.609, 0.3051, 0.2087], ["H", 0.7027, 0.7146, 0.2142], ["H", 0.5098, 0.8106, 0.8901], ["H", 0.5354, 0.5953, 0.8474], ["H", 0.2299, 0.6016, 0.922], ["H", 0.8508, 0.7007, 0.9086]]}, "structure_after_r2scan": {"lattice_angstrom": [[11.46, 0.0, 0.0], [-5.73, 9.924, 0.0], [0.0, 0.0, 26.677]], "sites_fractional": [["Mo", 0.2248, 0.6519, 0.0706], ["Se", 0.8936, 0.321, 0.01], ["Se", 0.8904, 0.318, 0.1341], ["Mo", 0.3909, 0.9844, 0.0692], ["Se", 0.0594, 0.6521, 0.0079], ["Se", 0.0598, 0.6537, 0.1334], ["Mo", 0.2283, 0.1524, 0.0706], ["Se", 0.8931, 0.82, 0.0079], ["Se", 0.8931, 0.8193, 0.1329], ["Mo", 0.3924, 0.4842, 0.0712], ["Se", 0.0592, 0.1507, 0.0102], ["Se", 0.0595, 0.1501, 0.1333], ["Mo", 0.5591, 0.8202, 0.07], ["Se", 0.2254, 0.4839, 0.0096], ["Se", 0.2264, 0.4863, 0.134], ["Mo", 0.5593, 0.3208, 0.0689], ["Se", 0.225, 0.9854, 0.0074], ["Se", 0.2269, 0.9852, 0.1327], ["Mo", 0.7266, 0.6543, 0.0698], ["Se", 0.3918, 0.3197, 0.0076], ["Se", 0.3942, 0.3184, 0.1331], ["Mo", 0.8902, 0.9843, 0.0708], ["Se", 0.5577, 0.6517, 0.0081], ["Se", 0.5593, 0.6538, 0.132], ["Mo", 0.7261, 0.1512, 0.0703], ["Se", 0.391, 0.8171, 0.0075], ["Se", 0.3924, 0.8201, 0.1324], ["Mo", 0.8938, 0.4875, 0.071], ["Se", 0.5601, 0.1524, 0.0071], ["Se", 0.5571, 0.1529, 0.1296], ["Mo", 0.0597, 0.8193, 0.0703], ["Se", 0.7284, 0.4881, 0.0075], ["Se", 0.7252, 0.488, 0.1316], ["Mo", 0.0588, 0.3187, 0.0724], ["Se", 0.726, 0.986, 0.0075], ["Se", 0.7252, 0.9851, 0.1331], ["O", 0.4099, 0.4067, 0.3099], ["La", 0.8853, 0.368, 0.3649], ["N", 0.8833, 0.489, 0.4365], ["La", 0.4778, 0.5267, 0.7165], ["O", 0.6648, 0.0134, 0.6171], ["O", 0.8429, 0.2539, 0.8982], ["N", 0.9445, 0.4272, 0.2709], ["O", 0.0181, 0.4547, 0.6433], ["O", 0.4261, 0.0988, 0.6388], ["La", 0.5422, 0.3386, 0.6367], ["O", 0.1206, 0.8076, 0.4105], ["O", 0.1239, 0.9211, 0.631], ["O", 0.5363, 0.8119, 0.7051], ["O", 0.6533, 0.4533, 0.7222], ["Y", 0.0139, 0.0249, 0.5904], ["O", 0.3444, 0.9369, 0.7319], ["O", 0.6966, 0.7203, 0.3626], ["O", 0.4329, 0.9479, 0.5245], ["La", 0.8484, 0.921, 0.2965], ["O", 0.156, 0.2536, 0.4607], ["La", 0.511, 0.2611, 0.3174], ["O", 0.5895, 0.0332, 0.7848], ["La", 0.7051, 0.362, 0.4919], ["La", 0.3745, 0.0204, 0.4411], ["La", 0.3471, 0.9091, 0.8192], ["O", 0.5716, 0.7677, 0.5381], ["La", 0.2657, 0.5267, 0.8189], ["N", 0.9495, 0.1619, 0.2554], ["La", 0.0647, 0.2299, 0.733], ["La", 0.1369, 0.4297, 0.2712], ["O", 0.14, 0.8671, 0.8493], ["La", 0.0304, 0.6295, 0.8541], ["La", 0.2997, 0.3523, 0.3902], ["O", 0.8668, 0.5749, 0.5483], ["La", 0.5727, 0.0488, 0.6943], ["O", 0.9111, 0.0731, 0.5318], ["O", 0.688, 0.1856, 0.3268], ["Y", 0.2976, 0.9873, 0.5751], ["O", 0.8309, 0.7375, 0.4674], ["O", 0.967, 0.7661, 0.3002], ["La", 0.5969, 0.69, 0.443], ["N", 0.3402, 0.1611, 0.3818], ["La", 0.7009, 0.5446, 0.8055], ["N", 0.1438, 0.5294, 0.9009], ["Y", 0.657, 0.0346, 0.3877], ["N", 0.2114, 0.6887, 0.7964], ["O", 0.8577, 0.2202, 0.7263], ["O", 0.6082, 0.1434, 0.4496], ["La", 0.6282, 0.8357, 0.7898], ["La", 0.2356, 0.4419, 0.6311], ["O", 0.3673, 0.0431, 0.2832], ["O", 0.9957, 0.6736, 0.6954], ["O", 0.8246, 0.2747, 0.5327], ["Y", 0.9119, 0.8124, 0.6977], ["O", 0.3424, 0.296, 0.6858], ["Y", 0.331, 0.327, 0.5173], ["O", 0.1262, 0.4333, 0.3556], ["O", 0.1596, 0.7835, 0.5416], ["O", 0.5808, 0.0286, 0.2229], ["O", 0.2223, 0.1125, 0.5462], ["La", 0.6696, 0.0196, 0.5199], ["La", 0.7964, 0.1978, 0.8158], ["La", 0.5146, 0.637, 0.3081], ["O", 0.703, 0.9262, 0.4452], ["O", 0.0513, 0.1984, 0.6375], ["O", 0.2772, 0.6795, 0.6173], ["O", 0.7089, 0.2827, 0.6561], ["O", 0.7517, 0.4813, 0.3299], ["La", 0.8584, 0.4378, 0.7149], ["O", 0.3313, 0.6854, 0.2918], ["La", 0.9491, 0.0303, 0.4456], ["O", 0.8175, 0.0031, 0.8281], ["O", 0.0668, 0.2951, 0.8228], ["N", 0.0489, 0.0115, 0.74], ["La", 0.0345, 0.6566, 0.6094], ["O", 0.6583, 0.322, 0.2349], ["La", 0.8666, 0.6776, 0.3802], ["O", 0.9867, 0.9788, 0.364], ["La", 0.3305, 0.7028, 0.5338], ["O", 0.5439, 0.3759, 0.5502], ["N", 0.2503, 0.4926, 0.7263], ["O", 0.7101, 0.7013, 0.247], ["La", 0.8644, 0.2334, 0.6164], ["O", 0.4137, 0.6104, 0.3887], ["O", 0.8859, 0.1926, 0.4177], ["La", 0.2513, 0.0631, 0.6985], ["O", 0.8433, 0.684, 0.8751], ["Y", 0.6081, 0.7986, 0.6287], ["La", 0.0371, 0.2944, 0.909], ["O", 0.1702, 0.601, 0.4694], ["La", 0.7062, 0.6458, 0.5583], ["O", 0.4623, 0.4479, 0.457], ["O", 0.2333, 0.4414, 0.5439], ["O", 0.6503, 0.9182, 0.3133], ["O", 0.4541, 0.7843, 0.8583], ["Y", 0.0149, 0.6815, 0.4798], ["La", 0.2493, 0.6711, 0.3833], ["N", 0.4206, 0.9111, 0.3776], ["La", 0.1816, 0.961, 0.3378], ["N", 0.7909, 0.7552, 0.7699], ["Y", 0.7792, 0.2062, 0.2526], ["N", 0.5122, 0.5638, 0.629], ["La", 0.9675, 0.9211, 0.8211], ["O", 0.8532, 0.4519, 0.8033], ["La", 0.8458, 0.5634, 0.2552], ["La", 0.0309, 0.3575, 0.4832], ["Y", 0.456, 0.911, 0.292], ["N", 0.8193, 0.8181, 0.6199], ["La", 0.2402, 0.6981, 0.7098], ["N", 0.498, 0.5661, 0.809], ["H", 0.0218, 0.1484, 0.238], ["H", 0.5207, 0.0629, 0.2159], ["H", 0.5965, 0.2947, 0.2071], ["H", 0.6811, 0.7046, 0.2133], ["H", 0.4898, 0.8002, 0.8918], ["H", 0.5132, 0.5901, 0.8468], ["H", 0.2292, 0.6068, 0.9167], ["H", 0.8334, 0.6997, 0.9099]]}, "definitions": "The barrier for holes is the channel's valence edge less the insulator's, and that for electrons is the insulator's conduction edge less the channel's. By our own rule, the glass's valence edge passes over one filled level for every 20 anions, which in oxides usually puts it 0.2 to 0.7 eV under the highest, and with nitrogen can put it further. Its conduction edge passes over up to as many empty levels that are spread over fewer than ten atoms.", "notes_on_the_results": {"why_null": "Most of this design's stacks have no gap, so charge can cross their interfaces and pin the line-up. The mean barriers are left null, as are those of each stack with no gap."}, "run_times": ["r²SCAN and HSE06 on the channel in our DFT code, 2 runs (3 to 12 atoms): 10 to 58 s each on 16 vCPUs (AMD EPYC).", "melt, quench and vibrations of the glass with PET-MAD, 6 runs (92 atoms): 670 to 2,050 s each on 4 vCPUs (AMD EPYC, Intel Xeon).", "r²SCAN relaxation of the glass in our DFT code, 6 runs (92 atoms): 387 to 1,083 s each on 16 vCPUs (AMD EPYC, Intel Xeon).", "levels of the glass in our DFT code, once with HSE06 and twice with dielectric-dependent PBE0, 6 runs (92 atoms): 293 to 588 s each on 16 vCPUs (AMD EPYC, Intel Xeon).", "melt and quench of the film with PET-MAD, 16 runs (118 atoms): 1,355 to 2,340 s each on 4 vCPUs (AMD EPYC).", "relaxation of the sheet on the film with PET-MAD and D3, 16 runs (154 atoms): 227 to 676 s each on 4 vCPUs (AMD EPYC, Intel Xeon).", "r²SCAN+rVV10 relaxation of the stack in our DFT code, 16 runs (154 atoms): 108 to 465 s each on 16 vCPUs (AMD EPYC, Intel Xeon)."]}